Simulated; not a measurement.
{"material": "I4/mmm Pa(112) on C2/m NbSb₂(10-1)", "family": "joints between two conductors", "design": {"substrate": "NbSb2", "film": "Pa", "fit": 1}, "method": "One abrupt interface between two stoichiometric slabs in vacuum, at 0 K, with the film strained to the substrate. Indices are on the axes of each space group's standard setting. Each crystal was relaxed beforehand in r²SCAN+rVV10 in VASP. The learned potential PET-MAD ranked its faces and endings, and with D3 chose the arrangement, and but for magnetic metals and some other magnets set the film's thinning and inner displacements and each slab's far face, which DFT holds as they are. r²SCAN+rVV10 in our DFT code (PAW, 480 eV, dipole correction) relaxed up to 6 Å on each side of the interface, and the same atoms of each slab alone, for up to three pairs of endings. The values are those of the pair with the highest work of separation less the cost of its two cuts, which is the potential's less what the bare slabs gain in DFT.", "check_against_measurements": {"summary": "The works were compared with published values for 30 pairs. The 6 pairs of solid elements, whose values rest on estimated surface energies, were 0.27 J/m² off (root mean square), but the 24 of a metal on a carbide, nitride or boride, mostly measured as liquid drops and then raised by 28% (the median by which the solid metals' calculated surface energies exceed their liquids' measured surface tensions), were 1.3 J/m² too high on average, and their differences hardly beat predicting none (1.15 against 1.26 J/m²). The work functions of 41 faces, nearly all of elements, were 0.31 eV off, and 0.11 eV too low on average. Works between other compounds, and the distance, are unchecked. About a fifth of the library was added after this comparison: most of its magnets, ordered alloys and semimetals, every crystal of over 24 atoms, and those with Pr, Nd or a noble gas.", "properties": {"work of separation": {"bar": "missed, with an error in a change of 1.18 J/m², against a bar of 0.45 and 1.44 for predicting no change", "least_change_taken_as_resolved": "1.45 J/m²"}, "contact potential": {"bar": "missed, with an error in a change of 0.41 eV, against a bar of 0.30 and 0.82 for predicting no change", "least_change_taken_as_resolved": "0.45 eV"}}}, "warnings": ["Nothing tests how far the two crystals would react in time, or whether this interface could be grown. Other faces, endings or oxygen contents can give very different values."], "caution": "Some of these results are doubtful; see the notes after them.", "substrate": {"formula": "NbSb2", "space_group": "C2/m", "lattice_lengths_A": [10.262, 3.658, 8.371], "face": "(10-1)", "cells_in_the_ending": 1, "outer_planes_before_relaxing": "Sb, Sb at 0.7 Å, Nb at 1.3 Å, Nb at 1.9 Å", "on_the_relaxed_bare_face": "each element's outermost atom lies at a depth of 0.0 Å for Sb and 1.3 Å for Nb", "bare_work_function_eV": 4.87}, "film": {"formula": "Pa", "space_group": "I4/mmm", "lattice_lengths_A": [3.911, 3.911, 3.18], "face": "(112)", "cells_in_the_ending": 1, "outer_planes_before_relaxing": "Pa, Pa at 1.4 Å, Pa at 2.8 Å", "note": "The lattice lengths are the unstrained crystal's, and the bare levels the strained film's.", "bare_work_function_eV": 3.51}, "fit": "6 cells of Pa(112) on 3 of NbSb₂(10-1), with [11-1] along [101], in 103.7 Å² and 108 atoms; the film is strained by −0.8% and −1.3% in the plane and +1.6% along its normal", "values": {"work_of_separation_J_per_m2": 2.14, "shortest_distance_across_A": 2.71, "contact_potential_eV": -1.35}, "standard_errors": {}, "definitions": {"work_of_separation_J_per_m2": "The energy to part the interface into two relaxed slabs, with the film still strained.", "shortest_distance_across_A": "The shortest distance between an atom of the substrate and one of the film.", "contact_potential_eV": "The film's work function less the substrate's, on the bare faces that join."}, "search": ["the learned potential PET-MAD, with D3's dispersion, relaxed 32 placings, and has a work of separation of 2.88 J/m² for this one", "NbSb₂ ends, before relaxing and in one cell of its face, in Sb, Sb at 0.7 Å, Nb at 1.3 Å, Nb at 1.9 Å"], "other_endings": [], "bonding": "shortest distance across 2.71 Å (Pa–Nb, the film's atom first); contacts within 1.17 times their covalent radii and 0.7 Å of both atoms' shortest: Pa–Nb 7.7 per nm² at 2.71–3.87 Å, Pa–Sb 28.0 per nm² at 2.92–3.73 Å", "structure": {"cell_A": [[0.0, 9.449, 0.0], [-10.974, 0.0, 0.0], [0.0, 0.0, 38.4]], "symbols": "Sb Sb Nb Nb Sb Sb Sb Sb Nb Nb Sb Sb Sb Sb Nb Nb Sb Sb Sb Sb Nb Nb Sb Sb Sb Sb Nb Nb Sb Sb Sb Sb Nb Nb Sb Sb Sb Sb Nb Nb Sb Sb Sb Sb Nb Nb Sb Sb Sb Sb Nb Nb Sb Sb Pa Pa Pa Pa Pa Pa Pa Pa Pa Pa Pa Pa Pa Pa Pa Pa Pa Pa Pa Pa Pa Pa Pa Pa Pa Pa Pa Pa Pa Pa Pa Pa Pa Pa Pa Pa Pa Pa Pa Pa Pa Pa Pa Pa Pa Pa Pa Pa Pa Pa Pa Pa Pa Pa", "substrate_atoms": 54, "positions_from_the_learned_potential_A": [[-5.48, 2.59, 7.55], [-5.48, 6.4, 8.04], [-7.32, 4.45, 8.98], [-3.66, 1.43, 9.51], [-5.48, 8.64, 9.84], [-5.49, 3.19, 10.82], [-7.32, 5.9, 11.44], [-7.31, 0.34, 12.15], [-5.49, 7.7, 12.73], [-5.5, 4.6, 13.36], [-7.34, 2.48, 13.9], [-7.31, 6.49, 14.63], [-5.51, 9.21, 15.25], [-5.44, 3.62, 16.04], [-7.22, 1.55, 16.61], [-3.91, 7.76, 17.05], [-5.77, 5.78, 17.82], [-5.54, 0.18, 18.77], [-1.83, 2.59, 7.55], [-1.82, 6.4, 8.04], [-3.66, 4.45, 8.98], [-10.97, 1.43, 9.51], [-1.82, 8.64, 9.84], [-1.83, 3.19, 10.82], [-3.66, 5.9, 11.44], [-3.66, 0.34, 12.15], [-1.83, 7.7, 12.73], [-1.8, 4.63, 13.35], [-3.62, 2.49, 13.9], [-3.66, 6.4, 14.6], [-1.85, 9.13, 15.48], [-1.84, 3.69, 16.02], [-3.65, 1.54, 16.69], [-10.89, 7.95, 17.3], [-1.95, 5.87, 18.02], [-1.79, 2.33, 18.88], [-9.14, 2.59, 7.55], [-9.14, 6.4, 8.04], [-0.0, 4.45, 8.98], [-7.31, 1.43, 9.51], [-9.14, 8.64, 9.84], [-9.14, 3.19, 10.82], [-0.0, 5.9, 11.44], [-10.97, 0.34, 12.15], [-9.14, 7.7, 12.73], [-9.15, 4.62, 13.41], [-10.95, 2.48, 13.97], [-10.96, 6.49, 14.7], [-9.14, 9.16, 15.3], [-9.11, 3.65, 16.14], [-0.06, 1.53, 16.72], [-7.26, 7.96, 17.16], [-9.02, 6.03, 17.98], [-8.93, 0.39, 18.43], [-10.22, 8.12, 30.85], [-7.48, 9.35, 30.34], [-4.73, 0.74, 28.29], [-7.45, 1.3, 27.07], [-10.19, 8.51, 25.53], [-7.25, 9.35, 24.26], [-9.74, 1.26, 22.69], [-7.59, 1.88, 21.08], [-9.8, 3.31, 19.17], [-4.73, 8.12, 30.85], [-1.99, 9.35, 30.34], [-10.22, 0.74, 28.29], [-1.96, 1.3, 27.07], [-4.7, 8.51, 25.53], [-1.88, 0.12, 24.33], [-4.86, 0.51, 21.99], [-2.2, 1.68, 21.87], [-4.85, 3.15, 19.14], [-10.22, 4.97, 30.85], [-7.48, 6.2, 30.34], [-4.73, 7.03, 28.29], [-7.45, 7.6, 27.07], [-10.19, 5.36, 25.53], [-7.69, 6.0, 24.19], [-9.7, 7.33, 22.66], [-7.69, 8.07, 20.94], [-0.06, 0.03, 20.4], [-4.73, 4.97, 30.85], [-1.99, 6.2, 30.34], [-10.22, 7.03, 28.29], [-1.96, 7.6, 27.07], [-4.7, 5.36, 25.53], [-1.74, 6.26, 24.4], [-5.06, 6.71, 22.91], [-2.22, 7.87, 22.08], [-2.49, 8.83, 19.01], [-10.22, 1.82, 30.85], [-7.48, 3.05, 30.34], [-4.73, 3.88, 28.29], [-7.45, 4.45, 27.07], [-10.19, 2.21, 25.53], [-7.2, 3.15, 24.09], [-10.35, 4.0, 22.49], [-7.43, 5.22, 20.6], [-10.91, 6.39, 20.33], [-4.73, 1.82, 30.85], [-1.99, 3.05, 30.34], [-10.22, 3.88, 28.29], [-1.96, 4.45, 27.07], [-4.7, 2.21, 25.53], [-2.33, 3.39, 24.27], [-4.9, 3.65, 21.87], [-2.1, 4.61, 21.05], [-4.4, 6.86, 20.17]], "relaxed_positions_A": [[-5.48, 2.59, 7.55], [-5.48, 6.4, 8.04], [-7.32, 4.45, 8.98], [-3.66, 1.43, 9.51], [-5.48, 8.64, 9.84], [-5.49, 3.19, 10.82], [-7.32, 5.9, 11.44], [-7.31, 0.34, 12.15], [-5.49, 7.7, 12.73], [-5.49, 4.62, 13.38], [-7.34, 2.51, 13.94], [-7.32, 6.5, 14.65], [-5.49, 9.23, 15.25], [-5.45, 3.62, 16.11], [-7.26, 1.52, 16.62], [-3.95, 7.76, 17.13], [-5.84, 5.74, 17.89], [-5.51, 0.22, 18.77], [-1.83, 2.59, 7.55], [-1.82, 6.4, 8.04], [-3.66, 4.45, 8.98], [-10.97, 1.43, 9.51], [-1.82, 8.64, 9.84], [-1.83, 3.19, 10.82], [-3.66, 5.9, 11.44], [-3.66, 0.34, 12.15], [-1.83, 7.7, 12.73], [-1.81, 4.64, 13.35], [-3.62, 2.51, 13.95], [-3.66, 6.43, 14.62], [-1.86, 9.14, 15.53], [-1.83, 3.74, 16.07], [-3.65, 1.55, 16.74], [-10.84, 7.93, 17.33], [-1.97, 5.92, 18.08], [-1.73, 2.48, 18.88], [-9.14, 2.59, 7.55], [-9.14, 6.4, 8.04], [-0.0, 4.45, 8.98], [-7.31, 1.43, 9.51], [-9.14, 8.64, 9.84], [-9.14, 3.19, 10.82], [-0.0, 5.9, 11.44], [-10.97, 0.34, 12.15], [-9.14, 7.7, 12.73], [-9.15, 4.63, 13.42], [-10.96, 2.51, 14.0], [-10.97, 6.5, 14.71], [-9.13, 9.18, 15.3], [-9.11, 3.67, 16.21], [-0.04, 1.51, 16.76], [-7.26, 7.99, 17.16], [-8.97, 6.05, 18.16], [-8.93, 0.33, 18.47], [-10.22, 8.33, 30.89], [-7.48, 9.56, 30.38], [-4.73, 0.94, 28.33], [-7.45, 1.51, 27.11], [-10.19, 8.72, 25.57], [-7.26, 9.27, 24.23], [-9.82, 1.06, 22.86], [-7.62, 1.9, 20.99], [-9.65, 3.27, 19.29], [-4.74, 8.33, 30.89], [-1.99, 9.56, 30.38], [-10.22, 0.94, 28.33], [-1.96, 1.51, 27.11], [-4.7, 8.72, 25.57], [-1.95, 0.03, 24.4], [-4.89, 0.51, 22.08], [-2.21, 1.84, 21.86], [-4.78, 3.21, 19.39], [-10.22, 5.18, 30.89], [-7.48, 6.41, 30.38], [-4.73, 7.24, 28.33], [-7.45, 7.81, 27.11], [-10.19, 5.57, 25.57], [-7.5, 6.02, 24.23], [-9.82, 7.32, 22.78], [-7.68, 8.08, 21.0], [-0.05, 0.3, 20.49], [-4.74, 5.18, 30.89], [-1.99, 6.41, 30.38], [-10.22, 7.24, 28.33], [-1.96, 7.81, 27.11], [-4.7, 5.57, 25.57], [-1.83, 6.26, 24.29], [-4.89, 6.86, 22.88], [-2.21, 8.08, 21.89], [-2.37, 8.98, 18.97], [-10.22, 2.03, 30.89], [-7.48, 3.26, 30.38], [-4.73, 4.09, 28.33], [-7.45, 4.66, 27.11], [-10.19, 2.42, 25.57], [-7.41, 3.07, 24.12], [-10.25, 4.01, 22.57], [-7.48, 5.17, 20.9], [-10.94, 6.45, 20.43], [-4.74, 2.03, 30.89], [-1.99, 3.26, 30.38], [-10.22, 4.09, 28.33], [-1.96, 4.66, 27.11], [-4.7, 2.42, 25.57], [-2.12, 3.23, 24.31], [-4.97, 3.72, 22.03], [-2.08, 4.76, 21.14], [-4.45, 6.88, 20.19]], "largest_force_eV_per_A": 0.352}, "notes_on_the_results": {"warnings": ["NbSb₂ has few states at its Fermi level, which its faces, strain or doping can therefore move, and it's calculated without spin–orbit coupling.", "The joined cell has rearranged, moving an atom of Sb in NbSb₂ by 2.2 Å and an atom of Pa in Pa by 2.6 Å, and another search could end elsewhere.", "Relaxation hadn't settled in the joined cell (0.35 eV/Å)."]}, "run_times": ["structure search with the learned potential PET-MAD and D3 (108 atoms): 240 s on 16 vCPUs (AMD EPYC).", "r²SCAN+rVV10 relaxation of a slab in our DFT code, 5 runs (54 to 108 atoms): 1,304 to 5,038 s each on 16 vCPUs (Intel Xeon).", "r²SCAN+rVV10 single point of a slab in our DFT code (108 atoms): 3,739 s on 60 vCPUs (Intel Xeon).", "r²SCAN+rVV10 relaxation of a slab in our DFT code (54 atoms): 43 s on 16 vCPUs (AMD EPYC).", "r²SCAN+rVV10 single point of a slab in our DFT code (54 atoms): 156 s on 16 vCPUs (Intel Xeon).", "r²SCAN+rVV10 single point of a slab in our DFT code (54 atoms): 6,827 s on 16 vCPUs (Intel Xeon)."]}